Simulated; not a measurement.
{"formula": "Cs3Ag2BaBr9", "space_group": "P-3m1", "property": "Bader charges", "method": {"name": "r²SCAN+rVV10, with Bader's analysis of the density", "program": "our DFT code", "known_error": "In our tests on over 100 crystals, our DFT code's and VASP's mean charges of an element differed by 0.01 e in the median, and by about 0.3 e at most, in perchlorates, where our DFT code's match a calculation with all the electrons."}, "notes": ["Sites are numbered by element in the order of the structure's list, and are given only where an element's atoms differ by 0.05 e or more.", "A Bader charge is not an oxidation state: in a salt it's usually smaller, and in an alloy it also counts how the atoms share the space.", "Our own script averages the atoms' charges, and gives any maximum of the density on a bond between two like atoms of a non-metal or metalloid to those atoms.", "Electrons between the atoms, as in an electride, count as an atom's unless the density has a maximum there."], "caution": "The crystal's structure or ground state is in some doubt; see the notes after the results.", "structure": {"cell": {"a": 7.853, "c": 10.061}, "sites": [["Cs", "1a", 0, 0, 0], ["Cs", "2d", "1/3", "2/3", 0.3071], ["Ag", "2d", "1/3", "2/3", 0.8542], ["Ba", "1b", 0, 0, 0.5], ["Br", "3e", 0.5, 0, 0], ["Br", "6i", 0.1743, 0.8257, 0.6949]], "relaxed_in": "r²SCAN+rVV10", "starting_structure": "a calculated one from the Alexandria database"}, "values": {"mean_charges_e": {"Cs": 0.87, "Ag": 0.67, "Ba": 1.5, "Br": -0.61}, "charges_of_unlike_sites_e": {"Br1": -0.49, "Br2": -0.66}, "mean_basin_volumes_Å3": {"Cs": 41.1, "Ag": 17.1, "Ba": 26.4, "Br": 38.9}}, "ground_state": {"method": "r²SCAN+rVV10", "program": "our DFT code", "energy_above_hull_meV_per_atom": 84, "magnetic_order": "none"}, "notes_on_the_results": {"notes": ["The remaining notes are on the crystal's structure and ground state.", "The ground state's Fermi level lies about 0.3 eV below a gap of about 3.3 eV, with 2 holes between them for every 15 atoms.", "By the formula's charges, there are holes on its Ag or its anions, which r²SCAN+rVV10 may spread too far. So the real crystal may have moments or a gap, as most other salts with such holes do in our calculations."]}, "run_times": {"this_property": ["Our DFT code, r²SCAN+rVV10 single point with Bader charges (15 atoms, 240 k-points): 21 s on 16 vCPUs (Intel Xeon)."]}}